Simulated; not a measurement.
{"formula": "Sr3Ta2O8", "space_group": "C2/c", "property": "phonon spectrum", "method": {"name": "harmonic phonons by finite displacements in r²SCAN", "program": "The DFT code for the forces and phonopy 4.13 for the interpolation, with our own scripts for the force constants and sums", "known_error": "In our tests of r²SCAN on insulators without moments, the highest optical frequency at Γ, without any longitudinal shift, was typically 1.3% from the measured one (91 crystals) and the entropy at 298 K 1.2% (62), with nine in ten within about 6 and 4%, but one soft polar mode was 30% too low."}, "notes": ["The force constants are from frozen waves at 6 distinct wavevectors, on a superlattice that is at least 13 Å across.", "The LO–TO splitting is from Born charges and ε∞ found by perturbation theory with r²SCAN.", "The optical frequencies at Γ are without the shift of the longitudinal modes.", "The sums over the modes are given whether or not the crystal survives to each temperature, and leave out anharmonicity and thermal expansion.", "An instability between the calculated wavevectors could be missed, as could a weak one to a uniform strain.", "The Debye temperature is that of a Debye spectrum with the same mean frequency, and can lie far from the usual one, which rests on the sound waves.", "The dispersion's lines are in the reciprocal axes of the conventional cell, and run from Γ up to the wave that doubles the primitive cell. A point with * is interpolated, which is least sure for the lowest branches, and can make a real mode imaginary. At ζ = 0 the longitudinal modes have their shift for that direction.", "Wavevectors q are in the reciprocal axes of the conventional cell.", "The values leave out spin–orbit coupling.", "The remaining notes are on the crystal's structure and ground state.", "In a wide-gap oxide of Ti, V, Nb, Ta, Mo or W, the gap in r²SCAN is typically 0 to 15% below the measured edge of absorption, by our tests."], "structure": {"cell": {"a": 9.884, "b": 9.082, "c": 9.61, "beta": 112.72}, "sites": [["Sr", "4e", 0, 0.2393, 0.25], ["Sr", "8f", 0.1845, 0.0534, 0.0027], ["Ta", "8f", 0.0668, 0.357, 0.6228], ["O", "8f", 0.0467, 0.4499, 0.4134], ["O", "8f", 0.0552, 0.1774, 0.5208], ["O", "8f", 0.1199, 0.2914, 0.8459], ["O", "8f", 0.2311, 0.0886, 0.297]], "relaxed_in": "r²SCAN", "starting_structure": "a calculated one from the Alexandria database"}, "values": {"has_imaginary_modes": false, "highest_frequency_cm-1": 778, "optical_frequencies_at_gamma_cm-1": [74, 75, 81, 93, 101, 107, 113, 116, 120, 120, 132, 135, 136, 142, 149, 150, 162, 164, 164, 175, 178, 187, 190, 191, 194, 205, 208, 219, 239, 247, 254, 255, 262, 267, 268, 286, 286, 287, 313, 326, 327, 329, 347, 348, 354, 357, 383, 395, 397, 407, 429, 440, 441, 458, 469, 482, 490, 497, 512, 516, 540, 541, 547, 609, 619, 620, 634, 637, 645, 663, 668, 748, 748, 758, 764], "highest_longitudinal_frequency_at_gamma_cm-1": 778, "frequencies_at_zone_boundary_cm-1": {"q = (1/2, 1/2, 0)": [40, 57, 69, 78, 82, 90, 95, 100, 104, 110, 111, 118, 122, 124, 127, 135, 143, 148, 150, 163, 164, 164, 172, 179, 182, 185, 189, 199, 200, 208, 226, 235, 241, 249, 259, 266, 266, 271, 273, 289, 299, 314, 324, 326, 332, 341, 344, 351, 361, 393, 395, 413, 414, 433, 437, 458, 461, 470, 493, 497, 502, 508, 514, 540, 548, 577, 615, 622, 623, 629, 646, 655, 656, 720, 748, 753, 767, 767], "q = (0, 0, 1/2)": [45, 45, 51, 51, 83, 83, 94, 94, 110, 110, 115, 115, 124, 124, 141, 141, 146, 146, 151, 151, 159, 159, 171, 171, 185, 185, 198, 198, 208, 208, 229, 229, 247, 247, 262, 262, 278, 278, 279, 279, 314, 314, 333, 333, 338, 338, 357, 357, 373, 373, 416, 416, 421, 421, 442, 442, 479, 479, 493, 493, 520, 520, 524, 524, 545, 545, 619, 619, 627, 627, 643, 643, 687, 687, 751, 751, 761, 761], "q = (1/2, 1/2, 1/2)": [62, 68, 69, 75, 79, 81, 94, 99, 104, 109, 111, 115, 120, 130, 135, 135, 137, 144, 147, 159, 162, 164, 178, 179, 181, 187, 187, 197, 202, 203, 229, 232, 244, 247, 260, 262, 269, 275, 279, 279, 307, 315, 328, 328, 341, 341, 353, 357, 363, 381, 394, 414, 421, 427, 444, 446, 465, 472, 489, 492, 499, 514, 525, 527, 547, 604, 613, 618, 622, 631, 634, 646, 667, 712, 751, 754, 764, 766], "q = (1, 0, 0)": [69, 72, 77, 78, 84, 91, 97, 98, 98, 108, 113, 116, 123, 124, 128, 136, 139, 145, 154, 157, 158, 162, 173, 174, 174, 184, 190, 191, 199, 215, 219, 227, 235, 247, 260, 261, 269, 272, 273, 293, 302, 309, 318, 319, 332, 340, 342, 354, 358, 383, 393, 408, 424, 431, 433, 463, 464, 474, 491, 497, 499, 499, 518, 540, 573, 596, 616, 616, 617, 629, 649, 654, 655, 714, 748, 754, 766, 768], "q = (1, 0, 1/2)": [74, 74, 78, 78, 80, 80, 94, 94, 105, 105, 116, 116, 125, 125, 139, 139, 143, 143, 147, 147, 167, 167, 174, 174, 180, 180, 187, 187, 205, 205, 216, 216, 249, 249, 263, 263, 276, 276, 285, 285, 304, 304, 325, 325, 341, 341, 352, 352, 360, 360, 399, 399, 427, 427, 446, 446, 467, 467, 493, 493, 503, 503, 527, 527, 573, 573, 619, 619, 637, 637, 643, 643, 687, 687, 753, 753, 766, 766]}, "dispersion_cm-1": {"(ζ, 0, 0)": {"ζ = 0": [0, 0, 0, 74, 75, 81, 93, 101, 107, 116, 116, 120, 120, 134, 135, 136, 142, 149, 151, 162, 164, 175, 178, 182, 187, 190, 191, 196, 205, 208, 219, 239, 247, 254, 255, 262, 267, 268, 286, 287, 293, 313, 327, 328, 329, 347, 348, 354, 357, 383, 395, 407, 416, 440, 441, 447, 458, 469, 482, 490, 505, 512, 516, 540, 547, 587, 609, 619, 620, 634, 645, 663, 668, 709, 748, 755, 758, 764], "ζ = 1/2*": [49, 52, 72, 72, 77, 83, 92, 102, 102, 110, 112, 115, 120, 127, 127, 144, 144, 147, 155, 158, 159, 165, 173, 175, 180, 187, 196, 198, 199, 206, 221, 240, 241, 251, 259, 263, 265, 268, 277, 287, 297, 309, 323, 325, 334, 343, 344, 354, 358, 385, 395, 407, 408, 434, 452, 458, 463, 464, 488, 489, 501, 504, 525, 542, 565, 573, 618, 620, 627, 628, 646, 647, 667, 712, 751, 752, 762, 766], "ζ = 1": [69, 72, 77, 78, 84, 91, 97, 98, 98, 108, 113, 116, 123, 124, 128, 136, 139, 145, 154, 157, 158, 162, 173, 174, 174, 184, 190, 191, 199, 215, 219, 227, 235, 247, 260, 261, 269, 272, 273, 293, 302, 309, 318, 319, 332, 340, 342, 354, 358, 383, 393, 408, 424, 431, 433, 463, 464, 474, 491, 497, 499, 499, 518, 540, 573, 596, 616, 616, 617, 629, 649, 654, 655, 714, 748, 754, 766, 768]}, "(0, ζ, 0)": {"ζ = 0": [0, 0, 0, 74, 75, 81, 93, 101, 107, 113, 116, 120, 120, 132, 135, 137, 142, 149, 150, 162, 163, 165, 175, 184, 190, 191, 194, 199, 205, 208, 219, 239, 247, 254, 259, 262, 267, 269, 286, 286, 287, 316, 326, 327, 329, 347, 347, 354, 357, 395, 397, 404, 407, 429, 440, 458, 469, 482, 484, 490, 497, 512, 518, 540, 541, 584, 609, 620, 620, 634, 637, 645, 668, 724, 748, 748, 764, 778], "ζ = 1/2*": [42, 46, 75, 80, 80, 89, 93, 104, 105, 107, 109, 114, 122, 123, 130, 133, 137, 153, 153, 162, 165, 167, 169, 172, 185, 188, 191, 197, 204, 208, 219, 232, 249, 250, 258, 259, 270, 274, 275, 290, 299, 316, 318, 331, 334, 341, 344, 351, 356, 388, 392, 404, 419, 435, 447, 460, 468, 474, 487, 491, 501, 507, 510, 538, 559, 585, 612, 618, 620, 633, 643, 651, 661, 721, 747, 753, 764, 773], "ζ = 1": [69, 72, 77, 78, 84, 91, 97, 98, 98, 108, 113, 116, 123, 124, 128, 136, 139, 145, 154, 157, 158, 162, 173, 174, 174, 184, 190, 191, 199, 215, 219, 227, 235, 247, 260, 261, 269, 272, 273, 293, 302, 309, 318, 319, 332, 340, 342, 354, 358, 383, 393, 408, 424, 431, 433, 463, 464, 474, 491, 497, 499, 499, 518, 540, 573, 596, 616, 616, 617, 629, 649, 654, 655, 714, 748, 754, 766, 768]}, "(0, 0, ζ)": {"ζ = 0": [0, 0, 0, 74, 75, 81, 93, 101, 107, 115, 116, 120, 120, 132, 135, 136, 142, 149, 150, 162, 164, 164, 175, 178, 187, 190, 191, 195, 205, 208, 219, 241, 247, 254, 255, 262, 268, 276, 286, 287, 313, 322, 327, 329, 344, 347, 354, 357, 359, 383, 395, 407, 428, 440, 441, 458, 469, 482, 485, 490, 512, 516, 517, 540, 541, 547, 609, 619, 620, 634, 645, 663, 668, 693, 748, 752, 758, 764], "ζ = 1/4*": [23, 26, 47, 65, 69, 79, 101, 101, 108, 109, 116, 118, 123, 129, 137, 140, 143, 147, 148, 158, 160, 167, 167, 180, 182, 188, 196, 196, 206, 210, 220, 242, 243, 252, 256, 263, 273, 277, 282, 283, 315, 320, 325, 330, 344, 346, 349, 358, 367, 379, 403, 410, 424, 439, 441, 444, 479, 482, 486, 491, 514, 519, 520, 533, 545, 546, 612, 621, 622, 632, 644, 651, 679, 691, 749, 752, 758, 763], "ζ = 1/2": [45, 45, 51, 51, 83, 83, 94, 94, 110, 110, 115, 115, 124, 124, 141, 141, 146, 146, 151, 151, 159, 159, 171, 171, 185, 185, 198, 198, 208, 208, 229, 229, 247, 247, 262, 262, 278, 278, 279, 279, 314, 314, 333, 333, 338, 338, 357, 357, 373, 373, 416, 416, 421, 421, 442, 442, 479, 479, 493, 493, 520, 520, 524, 524, 545, 545, 619, 619, 627, 627, 643, 643, 687, 687, 751, 751, 761, 761]}}, "density_of_states": {"bin_width_cm-1": 40, "percent_of_modes": [1, 5, 10, 10, 11, 5, 8, 5, 8, 3, 5, 4, 6, 3, 2, 6, 3, 1, 3, 3]}, "mean_frequency_cm-1": 331, "mean_frequency_by_element_cm-1": {"Sr": 152, "Ta": 182, "O": 436}, "debye_temperature_of_the_mean_frequency_K": 635, "widest_gap_cm-1": 23, "branch_groups": [{"branches": 74, "range_cm-1": [0, 724], "kinetic_energy_percent": {"O": 60, "Sr": 24, "Ta": 16}}, {"branches": 4, "range_cm-1": [747, 778], "kinetic_energy_percent": {"O": 98}}], "zero_point_energy_meV_per_atom": 61.6, "vibrational_free_energy_meV_per_atom": {"50 K": 61, "100 K": 59, "200 K": 48, "298 K": 30, "600 K": -65, "1000 K": -245}, "vibrational_entropy_J_per_K_mol_atoms": {"50 K": 1.7, "100 K": 6.1, "200 K": 14.7, "298 K": 21.9, "600 K": 37.1, "1000 K": 49.3}, "isochoric_heat_capacity_J_per_K_mol_atoms": {"50 K": 3.7, "100 K": 9.1, "200 K": 16.0, "298 K": 19.6, "600 K": 23.3, "1000 K": 24.3}, "isochoric_specific_heat_at_298_K_J_per_g_K": 0.339, "mean_on_site_force_constant_N_per_m": {"Sr": 142, "Ta": 569, "O": 209}, "rms_displacement_along_one_axis_at_298_K_Å": {"Sr": 0.081, "Ta": 0.066, "O": 0.087}, "rms_displacement_along_one_axis_at_0_K_Å": {"Sr": 0.039, "Ta": 0.028, "O": 0.056}, "rms_displacement_by_axis_at_298_K_Å": {"Sr": {"a": 0.084, "b": 0.076, "c": 0.082}, "Ta": {"a": 0.067, "b": 0.065, "c": 0.065}, "O": {"a": 0.088, "b": 0.09, "c": 0.082}}}, "ground_state": {"method": "r²SCAN", "program": "dft", "energy_above_hull_meV_per_atom": 68, "magnetic_order": "none"}, "notes_on_the_results": {"notes": ["The zone's boundary is listed only where a wave doubles the cell. The softest mode there has 47% of its kinetic energy on Ta, 36% on Sr and 17% on O."]}, "run_times": {"this_property": ["r²SCAN single point, 179 runs: from 11 s (26 atoms, 4×4×4 k-mesh) to 67 s (52 atoms, 32 k-points) on 16 vCPUs, summing to 1.8 h.", "r²SCAN DFPT permittivity and Born charges with their ground state (26 atoms, 30 k-points, further k-points of its own for the field's response): 19 s on 16 vCPUs (AMD EPYC).", "phonopy, phonon spectrum and thermal properties from given force constants (26 atoms): 6 s on 4 vCPUs (AMD EPYC).", "phonopy, phonon density of states from given force constants (26 atoms): 3 s on 4 vCPUs (AMD EPYC).", "phonopy, phonon dispersion from given force constants (26 atoms): 2 s on 4 vCPUs (AMD EPYC).", "Together these used 29 vCPU-hours."]}}